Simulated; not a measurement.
{"formula": "AlAs", "space_group": "F-43m", "property": "a dopant's or impurity's charge states, levels and formation energy", "of": {"defect": "Co on Al's site"}, "series": ["Guests on Al's site in AlAs (F-43m)", "Co on Al's site in different crystals"], "results": {"r²SCAN": {"method": {"name": "r²SCAN supercell at one k-point, searched from several starting structures in PBEsol, corrected for its size, and set against HSE06's band edges, with the energies of the states that are stable or nearly so from a larger supercell of 128 atoms", "program": "VASP 6.6.1 for the supercells and the alignment of the band edges, and our DFT code for the host's permittivities, gap in HSE06 and competing phases, with our own scripts for the search, the relaxations and the size correction", "known_error": "As it's run here, against 45 measured levels of 3d metals on a site (19 in Si or Ge), this method was 0.21 eV off on average, or 17% of the gap (101% at worst), and mostly too high, where guessing mid-gap is 24% off. Any that it didn't find in the gap (8) count as at its edge. That missed our pass mark, since it often mistook the change from one guest to another. As it's run here, 30 levels of 3d metals were 0.19 eV from measured ones on average, or 22% of their mean depth, and mostly too high. Any that it didn't find in the gap (1) count as at its edge. The tests of the method as it's run here weren't blind: the calculation, and our rules for which values count, were refined after results on those cases had been seen, though nothing was fitted to them. With earlier builds and no larger supercell, a blind test passed our mark on 28 levels of Ti to Cu, nearly all in tetrahedral semiconductors, whose depths were 0.18 eV from measured ones on average (21% of the mean depth), though both in gaps of over 3.5 eV were 0.8 eV too high. Formation energies were checked only for 8 interstitial 3d metals in Si, and were 0.43 eV (16%) from measured ones on average, and mostly too low.", "formation_energies": "They are VASP's, all lowered by 0.01 eV, which is our DFT code's difference from it on single points at a charge of −1, each with its own elements. That is because VASP's PAW files here are lighter."}, "values": {"host_band_gap_in_HSE06_eV": 2.09, "stable_charges": [0, -1], "transition_levels": [{"charges": "0/-1", "above_valence_band_eV": 0.63, "below_conduction_band_eV": 1.46}], "formation_energy_with_fermi_level_at_valence_band_top_eV": {"+2": 1.96, "+1": 1.68, "0": 1.65, "-1": 2.28, "-2": 4.64}, "formation_energy_with_fermi_level_in_mid_gap_eV": 1.24, "growth_for_these_energies": {"favours_the_defect": "most", "chemical_potentials_from_elements_at_0_K_eV": {"Co": -0.19, "Al": -0.92}, "in_equilibrium_with": ["solid CoAs₂ from the Materials Project", "solid CoAl from the Materials Project"]}, "unpaired_electrons": {"0": 2, "-1": 3}}, "bader_charges": {"method": "Bader's partition of r²SCAN's density in our DFT code, on VASP's structures and spins, in units of e. They are usually much smaller than formal charges.", "by_the_cell's_charge": {"0": {"guest": 0.53, "atom_that_it_replaces": 2.11, "nearest_neighbours": [{"element": "As", "count": 4, "mean_charge": -1.72, "in_the_perfect_crystal": -2.11}]}, "−1": {"guest": 0.58, "atom_that_it_replaces": 2.11, "nearest_neighbours": [{"element": "As", "count": 4, "mean_charge": -1.86, "in_the_perfect_crystal": -2.11}]}}}, "second_code": {"method": "Our DFT code repeated the stable states in r²SCAN as single points on VASP's structures and spins, with its own PAW files and its own energies of the elements. It then searched each for a lower electronic state, with the spin free and the atoms held. The structures, the band edges, any change in a larger supercell and any hydrogen-like estimate are taken from the first calculation, so those aren't checked.", "levels_above_valence_band": {"(0/−1)": {"VASP_eV": 0.63, "dft_eV": 0.62, "difference_as_percent_of_the_gap": -0.5}}, "formation_energy_from_the_elements_in_mid_gap": {"VASP_eV": 1.98, "dft_eV": 1.97, "difference_as_percent": -0.7}, "search_by_charge": {"0": "It found no state more than 0.05 eV lower.", "−1": "It found no state more than 0.05 eV lower."}}}, "HSE06": {"method": {"name": "HSE06 supercell at one k-point, with the atoms relaxed from where r²SCAN left them after a search in PBEsol, and corrected for its size, with r²SCAN's changes of energy in a larger supercell of 128 atoms", "program": "Our DFT code, after the semilocal runs in VASP 6.6.1, with our own scripts for the search, the relaxations and the size correction", "known_error": "As it's run here, against 45 measured levels of 3d metals on a site (19 in Si or Ge), this method was 0.18 eV off on average, or 16% of the gap (101% at worst), where guessing mid-gap is 24% off. Any that it didn't find in the gap (7) count as at its edge. That missed our pass mark, since it often mistook the change from one guest to another. As it's run here, 30 levels of 3d metals were 0.18 eV from measured ones on average, or 21% of their mean depth. Any that it didn't find in the gap (5) count as at its edge. The tests of the method as it's run here weren't blind: the calculation, and our rules for which values count, were refined after results on those cases had been seen, though nothing was fitted to them."}, "values": {"host_band_gap_eV": 2.09, "stable_charges": [0, -1], "transition_levels": [{"charges": "0/-1", "above_valence_band_eV": 0.37, "below_conduction_band_eV": 1.72, "doubt": "Its hole may be widely spread, which in so small a cell makes it too deep"}]}}, "DD-RSH-CAM": {"method": {"name": "DD-RSH-CAM supercell at one k-point, with the atoms relaxed from where r²SCAN left them after a search in PBEsol, and corrected for its size, with r²SCAN's changes of energy in a larger supercell of 128 atoms", "program": "Our DFT code, after the semilocal runs in VASP 6.6.1, with our own scripts for the search, the relaxations and the size correction", "known_error": "As it's run here, against 42 measured levels of 3d metals on a site (19 in Si or Ge), this method was 0.23 eV off on average, or 19% of the gap (89% at worst), where guessing mid-gap is 24% off. Any that it didn't find in the gap (7) count as at its edge. That missed our pass mark, since it often mistook the change from one guest to another. It gave no value for 3 more. As it's run here, 27 levels of 3d metals were 0.44 eV from measured ones on average, or 51% of their mean depth. We count that as a miss. Any that it didn't find in the gap (7) count as at its edge. It gave no value for 3 more, which may be the harder ones. The tests of the method as it's run here weren't blind: the calculation, and our rules for which values count, were refined after results on those cases had been seen, though nothing was fitted to them."}, "values": {"stable_charges": null, "transition_levels": null}}}, "formation_energy_from_the_elements_in_mid_gap": {"about": "The guest comes from its element at 0 K, and any atom that it replaces returns to its own, so no compound limits their chemical potentials. The Fermi level is in the middle of HSE06's gap, and each method has its own lowest charge there. The elements have r²SCAN's structures and magnetic orders in each method, but for weak moments and moves worth under 0.05 eV, and any change that r²SCAN found in a larger supercell is added in each. Unless it's noted otherwise, the r²SCAN and rev-vdW-DF2 values are VASP's, shifted by our DFT code's difference from it on single points in r²SCAN. The HSE06 value comes from the same code and supercells as its levels, with no dispersion forces. The rev-vdW-DF2 value comes from single points in VASP on r²SCAN's structures and spins, at each charge within 0.5 eV of the lowest in r²SCAN. HSE06's and rev-vdW-DF2's formation energies haven't been checked against measurements. HSE06's value rests on elemental Co, and a hybrid is poorly suited to a magnetic metal.", "r²SCAN": {"program": "VASP, shifted towards our DFT code", "charge": -1, "energy_eV": 1.97}, "HSE06": {"program": "our DFT code", "charge": -1, "energy_eV": 1.14, "by_charge_with_fermi_level_at_valence_band_top_eV": {"0": 1.82, "−1": 2.18}}, "rev-vdW-DF2": {"program": "VASP, shifted towards our DFT code", "charge": -1, "energy_eV": 2.33}, "agreement": {"on_the_sign": "they agree", "spread_eV": 1.19, "spread_as_percent_of_the_mean_size": 66}}, "explaining_quantities": {"about": "These are for the first supercell, and the charges that came out stable, except those whose energy is only an estimate. Each functional relaxes from the last one's structure, and stops once it's predicted to gain under 8 meV more (16 in r²SCAN, after its first step), so distances may be a few hundredths of an Å off its own minimum, or still the last one's. One k-point can split bonds that should be equal, by as much as 6% for a soft centre in a narrow gap, and so a splitting of that size doesn't show a real distortion. A guest's move off its site may be false too. Orbitals are Kohn–Sham ones at the supercell's one k-point, which misses the band edges, and count from that functional's own valence-band top with no correction for the cell's charge, so they aren't transition levels. The nearest atoms needn't all be bonded.", "host_band_edges_on_r²SCAN's_structure_with_the_mean_potentials_aligned": {"r²SCAN": {"valence_band_top_eV": 0.0, "conduction_band_bottom_eV": 1.81}, "HSE06": {"valence_band_top_eV": -0.24, "conduction_band_bottom_eV": 1.85}}, "host_static_permittivity_in_r²SCAN_principal_values": [10.2, 10.2, 10.2], "r²SCAN": {"moments_and_shares": "within VASP's atomic spheres", "nearest_atoms_of_the_replaced_atom_Å": {"As": [2.46, 2.46, 2.46, 2.46]}, "by_charge": {"0": {"nearest_atoms_Å": {"As": [2.38, 2.38, 2.38, 2.38]}, "guest_off_its_site_Å": 0.02, "largest_move_of_a_host_atom_Å": 0.1, "the_cell's_moment_μB": 2, "moment_on_the_guest_μB": 2.0, "highest_filled_orbital": {"eV": 0.05, "percent_on_the_guest": 27}, "lowest_empty_orbital": {"eV": 0.42, "percent_on_the_guest": 26}}, "-1": {"nearest_atoms_Å": {"As": [2.4, 2.4, 2.4, 2.41]}, "guest_off_its_site_Å": 0.03, "largest_move_of_a_host_atom_Å": 0.07, "the_cell's_moment_μB": 3, "moment_on_the_guest_μB": 2.28, "highest_filled_orbital": {"eV": 0.36, "percent_on_the_guest": 24}, "lowest_empty_orbital": {"eV": 1.87, "percent_on_the_guest": 83}}}}, "HSE06": {"moments_and_shares": "Hirshfeld's and Voronoi's, in our DFT code", "nearest_atoms_of_the_replaced_atom_Å": {"As": [2.46, 2.46, 2.46, 2.46]}, "by_charge": {"0": {"nearest_atoms_Å": {"As": [2.42, 2.42, 2.44, 2.44]}, "guest_off_its_site_Å": 0.01, "largest_move_of_a_host_atom_Å": 0.06, "the_cell's_moment_μB": 2, "moment_on_the_guest_μB": 2.39, "highest_filled_orbital": {"eV": -0.16, "percent_on_the_guest": 11}, "lowest_empty_orbital": {"eV": 0.54, "percent_on_the_guest": 10}}, "-1": {"nearest_atoms_Å": {"As": [2.43, 2.43, 2.44, 2.44]}, "guest_off_its_site_Å": 0.02, "largest_move_of_a_host_atom_Å": 0.04, "the_cell's_moment_μB": 3, "moment_on_the_guest_μB": 2.54, "highest_filled_orbital": {"eV": 0.14, "percent_on_the_guest": 7}, "lowest_empty_orbital": {"eV": 2.58, "percent_on_the_guest": 26}}}}, "DD-RSH-CAM": {"moments_and_shares": "Hirshfeld's and Voronoi's, in our DFT code", "nearest_atoms_of_the_replaced_atom_Å": {"As": [2.46, 2.46, 2.46, 2.46]}, "by_charge": {"0": {"is_settled": false, "nearest_atoms_Å": {"As": [2.47, 2.47, 2.52, 2.52]}, "guest_off_its_site_Å": 0.0, "largest_move_of_a_host_atom_Å": 0.07, "the_cell's_moment_μB": 2, "moment_on_the_guest_μB": 2.74, "highest_filled_orbital": {"eV": -0.14, "percent_on_the_guest": 2}, "lowest_empty_orbital": {"eV": 0.65, "percent_on_the_guest": 7}}, "-1": {"is_settled": false, "nearest_atoms_Å": {"As": [2.48, 2.48, 2.49, 2.49]}, "guest_off_its_site_Å": 0.02, "largest_move_of_a_host_atom_Å": 0.04, "the_cell's_moment_μB": 3, "moment_on_the_guest_μB": 2.81, "highest_filled_orbital": {"eV": 0.1, "percent_on_the_guest": 5}, "lowest_empty_orbital": {"eV": 2.83, "percent_on_the_guest": 2}}}}}, "structure": {"host": {"relaxed_in": "r²SCAN", "relaxed_by": "our DFT code", "cell": {"a": 5.679}, "sites": [["Al", "4a", 0, 0, 0], ["As", "4c", 0.25, 0.25, 0.25]], "starting_structure": "a measured one from the Crystallography Open Database"}, "defect_in_r²SCAN": {"supercell_vectors_Å": [[-8.518, 0.0, 8.518], [0.0, 8.518, 8.518], [-8.518, 8.518, 0.0]], "the_16_nearest_atoms_from_the_guest_by_charge_Å": {"0": [["As", 1.36, 1.39, 1.37], ["As", -1.37, 1.38, -1.37], ["As", 1.35, -1.4, -1.37], ["As", -1.36, -1.4, 1.36], ["Al", -2.81, 0.05, 2.8], ["Al", 2.8, 0.05, -2.82], ["Al", 2.82, 0.05, 2.82], ["Al", 2.83, -2.82, 0.01], ["Al", -2.83, 0.05, -2.83], ["Al", 0.01, -2.83, 2.83], ["Al", -2.84, -2.82, -0.02], ["Al", -0.02, -2.82, -2.84], ["Al", 2.81, 2.86, 0.01], ["Al", -2.82, 2.86, -0.02], ["Al", 0.01, 2.86, 2.81], ["Al", -0.03, 2.86, -2.82]], "-1": [["As", 1.39, -1.37, -1.4], ["As", -1.4, -1.37, 1.39], ["As", 1.38, 1.41, 1.38], ["As", -1.38, 1.41, -1.38], ["Al", 2.82, -2.8, -0.02], ["Al", -0.03, -2.8, 2.82], ["Al", 0.02, -2.8, -2.83], ["Al", -2.83, -2.8, 0.02], ["Al", 2.82, 0.05, 2.82], ["Al", -2.82, 0.05, -2.82], ["Al", -2.83, 0.01, 2.82], ["Al", 2.82, 0.01, -2.83], ["Al", 0.02, 2.85, 2.82], ["Al", 2.82, 2.85, 0.02], ["Al", -2.82, 2.84, -0.02], ["Al", -0.03, 2.84, -2.82]]}}}, "notes": {"on all the methods": ["Charges from +2 to −4 were calculated, in a supercell of 54 atoms whose images lie 12.0 Å apart. There, at one mean-value k-point, away from Γ, VASP relaxed 54 defect structures with PBEsol, and then, with r²SCAN, the best at each charge that the defect held. A relaxation stops, often at its first step in the second functional, once it is predicted to gain under 4 meV more in the first or 8 meV in the second (16 after its first step), and that gain is counted. One that runs out of steps may have up to 50 meV left. The size correction (after Kumagai and Oba) uses a static permittivity of 10.3. Of the structures in PBEsol, 20 began from random distortions, at charges of +2, +1, 0, −1 and −2. Where PBEsol left other forms near the best there, the lowest few were relaxed in r²SCAN too. That stage found no clearly lower state that is counted.", "An electron that might trap itself beside it wasn't sought.", "Every value leaves out spin–orbit coupling, which in r²SCAN narrows the host's gap by 0.09 eV (5%).", "The host was relaxed with its symmetry kept. On a coarser k-mesh that both codes took, VASP's gap with the supercell's PAW files differs from our DFT code's in HSE06 by +0.011 eV (+0.5%), and in DD-RSH-CAM by +0.055 eV (+2.5%). The conduction-band bottom is set by our DFT code's gap, so depths below it from VASP's cells would change by as much against VASP's own.", "DD-RSH-CAM's share of exact exchange comes from the electronic permittivity in r²SCAN, and wasn't made self-consistent. Fitted to the screening in the random-phase approximation on r²SCAN's bands, its inverse range is 1.19 Å⁻¹.", "The search can still miss a lower structure. In 91 settled defects of a random sample, twelve further random starting structures at each charge that they held lowered the least energy at some Fermi level by over 0.1 eV in 11, in r²SCAN's first supercell. The median of those falls was 0.4 eV (17% of the gap), and the largest 1.9 eV. Counting unstable charges too, 27 of 424 states fell by over 0.1 eV. This record's values include no such further random structures.", "To scale any error here, 0.1 eV is 4.8% of this crystal's gap in HSE06. The tests and other runs of ours that the methods' notes cite mostly used earlier builds of the programs."], "on r²SCAN": ["Aligned by the mean electrostatic potential, HSE06's valence-band top lies 0.24 eV below r²SCAN's, and its conduction-band bottom 0.05 eV above r²SCAN's, whose gap is 1.81 eV with the supercell's settings. Unless it is said below, a deep level stays put while those edges move, so its depth changes by that edge's shift.", "With r²SCAN, VASP also relaxed the states that are stable or nearly so in a larger supercell, of 128 atoms whose images lie 16.1 Å apart, and corrected them likewise. That changed their energies by −0.12 eV at +2, +0.04 eV at +1, +0.09 eV at 0, 0.00 eV at −1 and +0.02 eV at −2. The results include those changes, while the structures and the relaxation that follows a capture are the first cell's. Any other charge takes the change of the nearest one that was repeated. Counting from the valence-band top, the first cell alone gave (0/−1) at 0.72 eV.", "Where one more hole or electron leaves the structure and the other spins much as they were, the number of such carriers that are taken to move with their band edge grows by at most one, and beyond the stable charges it doesn't fall. ", "No positive state was found to be stable in the gap (though the crossing (+1/0) lies only 0.03 eV inside the valence band).", "At a charge of 0, with two unpaired electrons and 87% of the atoms' spin on one Co, it has 4 As at 2.38 Å, where Al had 4 As at 2.46 Å. At a charge of −1, with three unpaired electrons and 90% of the atoms' spin on one Co, it has 4 As at 2.40 Å, where Al had 4 As at 2.46 Å.", "Of that relaxation, 0.04 eV is the correction for the cell's size, mostly for the ions' polarisation beyond it. The motion and its forces are only those within the cell. By the forces that set off that motion, the phonons' mean energy is 38 meV, and so the Huang–Rhys factor is 4.5. That makes the band 0.19 eV wide at half its height in the cold, and 0.24 eV at 300 K. The two states' parabolas cross 2.4 eV up, which is the classical barrier to capture without light. Any error in HSE06's gap passes into these energies. Stiff modes rule the phonons' mean energy, so the Huang–Rhys factor is a lower bound. This isn't the light of a transition within Co's own d or f shells, which wasn't calculated. In our tests of an earlier version of this method in GaN, emission peaks were 0.15 to 0.9 eV too low, or 4 to 26% of its gap.", "Where Co has a partly filled d or f shell, its levels are less sure, since r²SCAN misplaces such a shell.", "With the Fermi level at the valence-band top, the formation energy is 12.08 eV at a charge of −4. By these runs that charge is never stable, and in a larger cell the defect may not keep it.", "At a charge of +2 and +1, where it isn't stable, the last carriers may be the band's own, which only so small a cell holds near the defect.", "The chemical potentials rest on energies at 0 K in r²SCAN, by our DFT code, of the elements, the host and any competing phases, each relaxed within its symmetry and searched for lower magnetic states in small cells. Those phases were picked from lists of known and predicted crystals by earlier calculations and learned potentials' estimates, so one may have been missed. Unmeasured cells that seem to be only the host with a little of the guest weren't counted.", "Only the nearest neighbours are listed, so longer bonds may be left out."], "on HSE06": ["Our DFT code then relaxed the perfect cell and eight of the defect's structures in HSE06, on the same lattice. The perfect cell's atoms hardly moved. The valence-band top is the perfect cell's highest level, moved by HSE06's step from its k-point to the true top, and the gap of 2.1 eV is HSE06's by our DFT code.", "A carrier is widely spread in the hybrid. In so small a cell such a hole's exchange with itself and the size correction tend to make its level too deep, and it may really be shallow.", "At each structure's end our DFT code searched for a lower electronic state, with the net spin free. The atoms were held in that search, so it can miss a state that is lower only once they have moved. At a charge of +2 it found a state 0.39 eV lower, with a net moment of 0.0 μB, which isn't counted, since a carrier is in a band or a wide orbital there, which gains too much by exchange with itself in so small a cell.", "With r²SCAN, VASP also relaxed the states that are stable or nearly so in a larger supercell, of 128 atoms whose images lie 16.1 Å apart, and corrected them likewise. That changed their energies by −0.12 eV at +2, +0.04 eV at +1, +0.09 eV at 0, 0.00 eV at −1 and +0.02 eV at −2. HSE06 wasn't run in that cell, and its energies at those charges are given the same changes. Any other charge takes the change of the nearest one that was repeated.", "As the Fermi level rises through the gap, the defect's charge goes from 0 to −1. (0/−1) lies 0.37 eV above the valence-band top and 1.72 eV below the conduction-band bottom. No positive state was found to be stable in the gap (though the crossing (+1/0) lies only 0.05 eV inside the valence band).", "Counting from the valence-band top, the study from r²SCAN's energies, in the same gap, has (0/−1) at 0.63 eV.", "At a charge of 0, with two unpaired electrons and 79% of the atoms' spin on one Co, it has 4 As at 2.43 Å, where Al had 4 As at 2.46 Å. At a charge of −1, with three unpaired electrons and 85% of the atoms' spin on one Co, it has 4 As at 2.43 Å, where Al had 4 As at 2.46 Å.", "In HSE06 some of the charge is in a band at a charge of −4, so that state is left out.", "The defect's own relaxation in HSE06 gained 0.00 eV at +2, 0.14 eV at +1, 0.06 eV at 0, 0.03 eV at −1 and 0.02 eV at −2. At a charge of 0 a carrier has a wide orbital, which in so small a cell gains up to 0.11 eV too much by exchange with itself, so it may be bound that much less.", "The following capture's numbers are only for information, and aren't settled, since a carrier has a wide orbital, which so small a cell confines. At a charge of 0 the defect can capture an electron from the conduction-band bottom, which frees 1.72 eV. The atoms then move, by 1.2 amu^½ Å in mass-weighted distance, and give 0.16 eV to phonons, so the emission peaks at 1.57 eV. Of that relaxation, 0.04 eV is the correction for the cell's size, mostly for the ions' polarisation beyond it. The motion and its forces are only those within the cell. By the forces that set off that motion, the phonons' mean energy is 39 meV, and so the Huang–Rhys factor is 4.0. That makes the band 0.18 eV wide at half its height in the cold, and 0.23 eV at 300 K. The two states' parabolas cross 3.9 eV up, which is the classical barrier to capture without light. Any error in HSE06's gap passes into these energies.", "Where Co has a partly filled d or f shell, its levels are less sure, since its starting structures and spins come from semilocal functionals, and a hybrid too can misplace such a shell.", "Only the nearest neighbours are listed, so longer bonds may be left out."], "on DD-RSH-CAM": ["Our DFT code then relaxed the perfect cell and eight of the defect's structures in DD-RSH-CAM, on the same lattice. The perfect cell's atoms hardly moved. The valence-band top is the perfect cell's highest level, moved by DD-RSH-CAM's step from its k-point to the true top, and the gap of 2.2 eV is DD-RSH-CAM's by our DFT code. DD-RSH-CAM's share of exact exchange falls from 100% at short range to 12% at long range, which is the inverse of the crystal's electronic permittivity, and is half way between at 0.4 Å.", "At each structure's end our DFT code searched for a lower electronic state, with the net spin free. The atoms were held in that search, so it can miss a state that is lower only once they have moved. At a charge of +2 it found a state 2.99 eV lower, with a net moment of 2.0 μB, which isn't counted, since a carrier is in a band or a wide orbital there, which gains too much by exchange with itself in so small a cell. At a charge of −2 it found a state 0.38 eV lower, with a net moment of 2.0 μB, which isn't counted, since a carrier is in a band or a wide orbital there, which gains too much by exchange with itself in so small a cell.", "With r²SCAN, VASP also relaxed the states that are stable or nearly so in a larger supercell, of 128 atoms whose images lie 16.1 Å apart, and corrected them likewise. That changed their energies by −0.12 eV at +2, +0.04 eV at +1, +0.09 eV at 0, 0.00 eV at −1 and +0.02 eV at −2. DD-RSH-CAM wasn't run in that cell, and its energies at those charges are given the same changes. Any other charge takes the change of the nearest one that was repeated.", "Its levels in DD-RSH-CAM aren't settled, since at a charge of 0 a carrier has a wide orbital, which in so small a cell gains up to 0.2 eV too much by exchange with itself.", "Counting from the valence-band top, the study from r²SCAN's energies, in HSE06's gap of 2.1 eV, has (0/−1) at 0.63 eV.", "These further numbers aren't settled. By DD-RSH-CAM's own states, at +2, +1, 0, −1, −2 and −4, (0/−1) lies 0.40 eV above the valence-band top. The energy of so spread a hole depends on the cell. At its one k-point, the perfect crystal's highest filled level lies 0.12 eV below the valence-band top, and the hole gains up to 0.21 eV by exchange with itself."]}, "run_times": ["HSE06 single point, with a search for lower states, in our DFT code, 2 runs (54 atoms): 189 to 382 s each on 8 vCPUs (AMD EPYC).", "HSE06 relaxation, with a search for lower states, in our DFT code, 9 runs (54 atoms): 86 to 2,578 s each on 8 vCPUs (AMD EPYC, Intel Xeon).", "HSE06 band edges of the host in our DFT code (2 atoms): 9 s on 16 vCPUs (Intel Xeon).", "DD-RSH-CAM single point, with a search for lower states, in our DFT code (54 atoms): 197 s on 8 vCPUs (AMD EPYC).", "DD-RSH-CAM relaxation, with a search for lower states, in our DFT code, 9 runs (54 atoms): 96 to 5,962 s each on 8 vCPUs (AMD EPYC, Intel Xeon).", "DD-RSH-CAM band edges of the host in our DFT code (2 atoms): 14 s on 16 vCPUs (Intel Xeon).", "HSE06 single point of a reference in our DFT code, 2 runs (1 to 2 atoms): 7 to 239 s each on 8 vCPUs (AMD EPYC).", "r²SCAN single point, with a search for lower states, in our DFT code, 3 runs (54 atoms): 43 to 107 s each on 8 vCPUs (AMD EPYC).", "r²SCAN single point of a reference in our DFT code, 2 runs (1 to 2 atoms): 3 to 28 s each on 8 vCPUs (AMD EPYC)."]}